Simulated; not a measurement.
{"fragment": "IrF6", "formula": "IrF6", "covered_by": "NH*, 4 in the cell, or 3.9 a nm²", "face": "Ir(111)", "about": "Part of a network of reactions for the thermal atomic layer deposition of Ir on itself. The slab was cut from the crystal at rev-vdW-DF2's lattice (a = 3.859 Å), and is 11.1 Å thick, with its lowest 67% of atoms held. In rev-vdW-DF2's tests of this slab with Cl, CO and an adatom, a finer k-mesh than the energies' moved an energy of adsorption by up to 0.02 eV (1.0%), a wider cell (where the site was the same) by 0.05 eV (2.3%), and more held layers by 0.06 eV (2.9%), where the percentages are of those energies' mean size.", "method": "Plane-wave PAW DFT in our DFT code. rev-vdW-DF2 made the structures and vibrations, from starts that learned potentials proposed, and r²SCAN+rVV10, optB88-vdW and RPBE are single points on those structures. optB88-vdW is close kin to rev-vdW-DF2, so their agreement shows little. RPBE has no dispersion, so it binds large fragments too weakly, to the slab and to each other. A star marks what is adsorbed. Energies are electronic, with no zero-point energy unless they say so. PET-MAD ran with D3 dispersion. The slab is Ir96, with its lowest 64 atoms held, in a cell of 1.03 nm² by 27.5 Å, with a dipole correction. Its k-mesh is 2×2 shifted for structures and 3×3 shifted for energies, which are extrapolated from a Gaussian smearing of 0.2 eV. Each energy had a search for lower electronic states. rev-vdW-DF2's also tested for a magnet, and the other methods have spin only where it found one. In a bond or a structure the slab's atoms are marked (s) and the layer's (l), and z is from the slab's highest atom under the layer alone. Atoms count as bonded within 1.22 times the sum of their covalent radii plus 0.1 Å, and hollows of different stacking aren't told apart. Wavenumbers are with the slab held still, so by the reduced mass the stretch of a bond to one of its atoms is too low, by up to about half where that atom is much the lighter. The layer is held still too, so the stretch of a heavy atom's bond to one of its light atoms can be several times too low. The layer's copies are spectators, and whatever the equation names is added to them. Every structure has that same count, which stay whole on the slab but are arranged anew, and its energy is taken against the layer alone, as its own search arranged it, which needn't be the lowest way. What is added can squeeze the spectators into the rest of a small cell, which can cost more than on a wide face at this coverage. Only a metal atom that is added, bare or in a complex, may bond to spectators, and not if one of its ligands is their like. Any other bond to one counts as another species, and so as another step. Whether such a layer would form, or last at a process's temperature, isn't tested here.", "the_layer_alone_in_rev-vdW-DF2": {"copies_by_their_bonds": {"N to 3 Ir": 4}}, "known_errors": ["Against 9 binding energies of H, O and small molecules on Ru, Rh and Ir, derived from measurements, the mean absolute error was 0.33 eV (29% of the mean size) in rev-vdW-DF2, 0.49 (43%) in r²SCAN+rVV10, 0.33 (29%) in optB88-vdW and 0.29 (25%) in RPBE. In rev-vdW-DF2, all of them were too strong. RPBE's error is mostly that of NH₃ and two alkanes, which it binds too weakly or not at all. In rev-vdW-DF2, 7 differences between them of over 0.2 eV (0.61 on average) were 25% off, and 100% had the right sign. So rev-vdW-DF2 missed our pass mark (0.2 eV and 25%, with differences under 50% off and 85% right in sign). Trends between faces are barely tested. No measured case had a halogen, a precursor or a large ligand, or was on Mo or a compound.", "In all 26 whole reactions that were checked against tabulated enthalpies (of metal halides, carbonyls and RuO₄), all four methods put the way from the gaseous precursor to the film too far uphill, by a mean 1.6 to 1.9 eV a molecule (47% to 57% of the mean size). Their spread doesn't show this error, and how it's shared among the steps is unknown.", "That check is of clean faces. Among spectators only two values were checked, water's binding among O on Ru and CO's barrier to burning among O on Rh (with 0.44 of a layer, against the measured 0.5), and the mean absolute error was 0.18 eV (20% of the mean size) in rev-vdW-DF2, 0.33 (37%) in r²SCAN+rVV10, 0.18 (21%) in optB88-vdW and 0.27 (30%) in RPBE. These are too few for a pass.", "A lower arrangement may exist. A fragment that is no step's reactant has seldom had such a start.", "Of 161 random states and tops on covered faces, a search twice as long from another seed found one lower by over 0.1 eV for 29 (18%), by 1.12 eV at most, and only a higher one for 25. It found one for 1 of the 2 that had none.", "In 14 random cases with no spin in the narrower cells, VASP's r²SCAN+rVV10 gave the saddles' heights over their two ends within 0.008 eV of this program's on average (1.0% of their mean size), and 0.04 eV at worst."], "search": "The learned potential PET-MAD relaxed 56 starts, and then 48 changes to the lowest. The starts brought the free molecule down onto the layer or into a hole in it, or took its poses from the clean face, so a lower form may lie behind a barrier. One more had DFT's state on the clean face, held while the spectators settled. Another learned potential relaxed the lowest again. DFT relaxed 6 of the proposed structures.", "reaction": "IrF6(g) → IrF6*", "its_energy_eV": {"covered": {"rev-vdW-DF2": -3.02, "r²SCAN+rVV10": -3.61, "optB88-vdW": -3.24, "RPBE": -1.82, "range": "1.79 eV, 61% of their mean size (0.59 eV without RPBE)", "signs": "agree"}, "clean": {"rev-vdW-DF2": -2.34, "r²SCAN+rVV10": -2.91, "optB88-vdW": -2.52, "RPBE": -1.21}}, "rise_from_the_clean_face_eV": {"rev-vdW-DF2": -0.68, "r²SCAN+rVV10": -0.7, "optB88-vdW": -0.72, "RPBE": -0.61, "range": "0.11 eV, 16% of their mean size (0.04 eV without RPBE)", "signs": "agree"}, "entrance": "PET-MAD pressed the molecule through the layer onto the slab and lifted it off in several ways, and DFT relaxed only the highest point of the lowest one or two, with the height of its centre held and springs that keep its bonds from stretching far, which can raise it. A point whose layer then moved by over 0.8 Å is passed over, so the easiest way in may be lower. It lay 3.9 Å from the slab, and at -1.73 eV against the free molecule in rev-vdW-DF2. So no clear barrier over the gas was seen, but the potential may hide one further in.", "in_rev-vdW-DF2": {"bonded": "F to 1 Ir (×3)", "bonded_on_the_clean_face": "F to 1 Ir (×3)", "bonds_to_the_slab_Å": {"F3–Ir(s)": [2.17], "F6–Ir(s)": [2.17], "F7–Ir(s)": [2.17]}, "own_bonds_Å": {"Ir1–F2": 1.9, "Ir1–F3": 2.0, "Ir1–F4": 1.9, "Ir1–F5": 1.9, "Ir1–F6": 2.01, "Ir1–F7": 2.0}, "bader_charge_e": -1.3, "bader_charges_e": {"Ir1": 2.08, "F2": -0.53, "F3": -0.59, "F4": -0.53, "F5": -0.53, "F6": -0.6, "F7": -0.59}, "work_function_eV": {"the_layer_alone": 4.2, "with_it": 6.52}, "moment_of_the_cell_μB": 1.13, "wavenumbers_cm-1": "39 40 72 77 108 109 175 177 199 206 206 215 299 315 316 434 436 441 584 586 620", "to_the_nearest_spectators_Å": ["F7–N(l) 3.14", "F6–N(l) 3.15", "F3–N(l) 3.16"], "structure_Å": "Ir1 0.00 0.00 3.23; F2 0.01 -1.60 4.26; F3 1.46 -0.76 2.09; F4 -1.41 0.76 4.26; F5 1.35 0.81 4.29; F6 -1.39 -0.87 2.07; F7 -0.04 1.65 2.09; Ir(s) 1.36 -0.81 -0.08; Ir(s) -1.34 -0.72 -0.09; Ir(s) 0.07 1.59 -0.07; N(l) -2.66 3.15 1.22; N(l) -1.27 -3.91 1.25; N(l) 4.06 0.80 1.22"}, "run_times": ["a search for a fragment's layers with the learned potential PET-MAD (136 atoms): 1,955 s on 16 vCPUs (AMD EPYC).", "anneals by molecular dynamics, and relaxations with a learned potential, and not DFT (104 atoms): 105 s on one shared H100.", "relaxations with a learned potential, and not DFT, 2 runs (104 to 111 atoms): 1 s each on one shared H100.", "rev-vdW-DF2 relaxation of a slab in our DFT code, 11 runs (104 to 111 atoms): 64 to 439 s each on 16 vCPUs (AMD EPYC, Intel Xeon).", "rev-vdW-DF2 single point on a slab in our DFT code, with a search for lower electronic states, 4 runs (104 atoms): 67 to 420 s each on 16 vCPUs (AMD EPYC, Intel Xeon).", "a search for a fragment's poses with the learned potential PET-MAD (103 atoms): 430 s on 16 vCPUs (AMD EPYC).", "a search for a fragment's poses among spectators with the learned potential PET-MAD (111 atoms): 1,136 s on 16 vCPUs (AMD EPYC).", "a search for spectators' places around a held fragment with the learned potential PET-MAD (111 atoms): 80 s on 16 vCPUs (Intel Xeon).", "r²SCAN+rVV10 single point on a slab in our DFT code, with a search for lower electronic states, 2 runs (104 atoms): 235 to 713 s each on 16 vCPUs (AMD EPYC, Intel Xeon).", "optB88-vdW single point on a slab in our DFT code, with a search for lower electronic states, 2 runs (104 atoms): 59 to 77 s each on 16 vCPUs (AMD EPYC).", "RPBE single point on a slab in our DFT code, with a search for lower electronic states, 2 runs (104 atoms): 54 to 59 s each on 16 vCPUs (AMD EPYC).", "rev-vdW-DF2 single point on a slab in our DFT code, with a search for lower electronic states, 2 runs (111 atoms): 345 to 3,044 s each on 32 vCPUs (AMD EPYC, Intel Xeon).", "rev-vdW-DF2 force constants of an adsorbate by finite differences in our DFT code, 2 runs (111 atoms): 898 to 1,367 s each on 16 vCPUs (AMD EPYC).", "r²SCAN+rVV10 single point on a slab in our DFT code, with a search for lower electronic states, 2 runs (111 atoms): 3,462 to 4,520 s each on 32 vCPUs (Intel Xeon).", "optB88-vdW single point on a slab in our DFT code, with a search for lower electronic states, 2 runs (111 atoms): 305 to 350 s each on 32 vCPUs (AMD EPYC).", "RPBE single point on a slab in our DFT code, with a search for lower electronic states, 2 runs (111 atoms): 431 to 475 s each on 32 vCPUs (Intel Xeon).", "rev-vdW-DF2 relaxation with a molecule's height held in our DFT code, with the learned potential PET-MAD choosing the steps, 2 runs (111 atoms): 476 to 796 s each on 16 vCPUs (AMD EPYC)."]}